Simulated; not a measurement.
{"fragment": "Si2H6", "formula": "Si2H6", "covered_by": "CH2CHCH2*, 7 in the cell, or 4.4 a nm²", "face": "MnP-type RhSi(011)", "about": "Part of a network of reactions for the thermal atomic layer deposition of RhSi on itself. The slab was cut from the crystal at rev-vdW-DF2's lattice (a = 5.570, b = 3.107, c = 6.393 Å), and is 7.0 Å thick, with its lowest 50% of atoms held and Si outermost. In rev-vdW-DF2 it had the lowest surface energy of 38 endings of 9 low-index faces that aren't polar, each in its smallest cell, at chemical potentials midway between those of the film's equilibria with its two neighbouring solids. In rev-vdW-DF2's tests of this slab with Cl, CO and an adatom, a finer k-mesh than the energies' moved an energy of adsorption by up to 0.02 eV (1.2%), and more held layers by 0.05 eV (3.8%), where the percentages are of those energies' mean size. The film is taken to be this form of the crystal, though it may grow in another, or be amorphous.", "method": "Plane-wave PAW DFT in our DFT code. rev-vdW-DF2 made the structures and vibrations, from starts that learned potentials proposed, and r²SCAN+rVV10, optB88-vdW and RPBE are single points on those structures. optB88-vdW is close kin to rev-vdW-DF2, so their agreement shows little. RPBE has no dispersion, so it binds large fragments too weakly, to the slab and to each other. A star marks what is adsorbed. Energies are electronic, with no zero-point energy unless they say so. PET-MAD ran with D3 dispersion. The slab is Rh48Si48, with its lowest 48 atoms held, in a cell of 1.58 nm² by 27.5 Å, with a dipole correction. Its k-mesh is 2×2 shifted for structures and 2×2 shifted for energies, which are extrapolated from a Gaussian smearing of 0.2 eV. Each energy had a search for lower electronic states. rev-vdW-DF2's also tested for a magnet, and the other methods have spin only where it found one. In a bond or a structure the slab's atoms are marked (s) and the layer's (l), and z is from the slab's highest atom under the layer alone. Atoms count as bonded within 1.22 times the sum of their covalent radii plus 0.1 Å, and hollows of different stacking aren't told apart. Wavenumbers are with the slab held still, so by the reduced mass the stretch of a bond to one of its atoms is too low, by up to about half where that atom is much the lighter. The layer is held still too, so the stretch of a heavy atom's bond to one of its light atoms can be several times too low. The layer's copies are spectators, and whatever the equation names is added to them. Every structure has that same count, which stay whole on the slab but are arranged anew, and its energy is taken against the layer alone, as its own search arranged it, which needn't be the lowest way. What is added can squeeze the spectators into the rest of a small cell, which can cost more than on a wide face at this coverage. Only a metal atom that is added, bare or in a complex, may bond to spectators, and not if one of its ligands is their like. Any other bond to one counts as another species, and so as another step. Whether such a layer would form, or last at a process's temperature, isn't tested here.", "the_layer_alone_in_rev-vdW-DF2": {"copies_by_their_bonds": {"C to 1 Si": 4, "C to 1 Rh (×2); C to 1 Si": 2, "C to 1 Rh; C to 1 Si (×2)": 1}}, "known_errors": ["Against 9 binding energies of H, O and small molecules on Ru, Rh and Ir, derived from measurements, the mean absolute error was 0.33 eV (29% of the mean size) in rev-vdW-DF2, 0.49 (43%) in r²SCAN+rVV10, 0.33 (29%) in optB88-vdW and 0.29 (25%) in RPBE. In rev-vdW-DF2, all of them were too strong. RPBE's error is mostly that of NH₃ and two alkanes, which it binds too weakly or not at all. In rev-vdW-DF2, 7 differences between them of over 0.2 eV (0.61 on average) were 25% off, and 100% had the right sign. So rev-vdW-DF2 missed our pass mark (0.2 eV and 25%, with differences under 50% off and 85% right in sign). Trends between faces are barely tested. No measured case had a halogen, a precursor or a large ligand, or was on Mo or a compound.", "That check is of clean faces. Among spectators only two values were checked, water's binding among O on Ru and CO's barrier to burning among O on Rh (with 0.44 of a layer, against the measured 0.5), and the mean absolute error was 0.18 eV (20% of the mean size) in rev-vdW-DF2, 0.33 (37%) in r²SCAN+rVV10, 0.18 (21%) in optB88-vdW and 0.27 (30%) in RPBE. These are too few for a pass.", "A lower arrangement may exist. A fragment that is no step's reactant has seldom had such a start.", "Of 161 random states and tops on covered faces, a search twice as long from another seed found one lower by over 0.1 eV for 29 (18%), by 1.12 eV at most, and only a higher one for 25. It found one for 1 of the 2 that had none.", "In 14 random cases with no spin in the narrower cells, VASP's r²SCAN+rVV10 gave the saddles' heights over their two ends within 0.008 eV of this program's on average (1.0% of their mean size), and 0.04 eV at worst."], "search": "The learned potential PET-MAD relaxed 56 starts, and then 32 changes to the lowest. The starts brought the free molecule down onto the layer or into a hole in it, or took its poses from the clean face, so a lower form may lie behind a barrier. One more had DFT's state on the clean face, held while the spectators settled. Some were set aside, as two spectators came within bonding distance (2 starts). Another learned potential relaxed the lowest again. DFT relaxed 6 of the proposed structures.", "reaction": "Si2H6(g) → Si2H6*", "its_energy_eV": {"covered": {"rev-vdW-DF2": -0.36, "r²SCAN+rVV10": -0.37, "optB88-vdW": -0.48, "RPBE": 0.17, "range": "0.65 eV, 188% of their mean size (0.12 eV without RPBE)", "signs": "differ, but only by RPBE's"}}, "in_rev-vdW-DF2": {"bonded": "it lies clear of the slab", "bonded_on_the_clean_face": "Si to 2 Rh and 1 Si (×2); H to 1 Rh (×2)", "bonds_to_the_slab_Å": "none, and the nearest contact is 4.49 Å", "own_bonds_Å": {"Si1–H2": 1.49, "Si1–H3": 1.5, "Si1–H4": 1.49, "Si1–Si5": 2.34, "Si5–H6": 1.49, "Si5–H7": 1.49, "Si5–H8": 1.49}, "bader_charge_e": 0.0, "bader_charges_e": {"Si1": 1.92, "H2": -0.65, "H3": -0.65, "H4": -0.65, "Si5": 1.96, "H6": -0.65, "H7": -0.65, "H8": -0.65}, "work_function_eV": {"the_layer_alone": 4.34, "with_it": 4.36}, "wavenumbers_cm-1": "38 45 57 68 76 132 213 368 377 421 608 613 812 886 908 910 923 926 2140 2147 2153 2155 2162 2180", "to_the_nearest_spectators_Å": ["H8–H(l) 2.21", "H8–H(l) 2.37", "Si1–H(l) 3.47"], "structure_Å": "Si1 0.00 0.00 5.54; H2 1.02 0.87 4.88; H3 0.23 -1.41 5.11; H4 0.20 0.07 7.02; Si5 -2.17 0.68 4.99; H6 -2.40 2.10 5.40; H7 -3.18 -0.19 5.68; H8 -2.39 0.58 3.52; H(l) -4.16 0.60 2.19; H(l) -2.96 2.44 2.17; H(l) 1.36 0.19 2.35"}, "notes": ["Si2H6* is bound differently on the clean face (Si to 2 Rh and 1 Si (×2); H to 1 Rh (×2)), so the two faces' values are of unlike states."], "doubts": ["Some of these results are doubtful; see the notes after them."], "notes_on_the_results": {"doubts": ["In rev-vdW-DF2 1 of 6 starts of Si2H6* didn't stay as they were. The lowest of those became SiH2SiH2* + 2 H*, 0.77 eV above the given state, which may be short-lived.", "In rev-vdW-DF2 4 of 6 starts of Si2H6* on the clean face didn't stay as they were. The lowest of those became SiH3SiH2* + H*, 0.06 eV above the given state, which may be short-lived."]}, "run_times": ["a search for a fragment's layers with the learned potential PET-MAD (208 atoms): 9,397 s on 16 vCPUs (AMD EPYC).", "anneals by molecular dynamics, and relaxations with a learned potential, and not DFT (152 atoms): 125 s on one shared H100.", "relaxations with a learned potential, and not DFT, 2 runs (152 to 160 atoms): 1 to 3 s each on one shared H100.", "rev-vdW-DF2 relaxation of a slab in our DFT code, 10 runs (152 to 160 atoms): 181 to 674 s each on 16 vCPUs (AMD EPYC, Intel Xeon).", "rev-vdW-DF2 single point on a slab in our DFT code, with a search for lower electronic states, 4 runs (152 to 160 atoms): 73 to 419 s each on 16 vCPUs (AMD EPYC, Intel Xeon).", "a search for a fragment's poses with the learned potential PET-MAD (104 atoms): 358 s on 16 vCPUs (AMD EPYC).", "a search for a fragment's poses among spectators with the learned potential PET-MAD (160 atoms): 666 s on 16 vCPUs (Intel Xeon).", "a search for spectators' places around a held fragment with the learned potential PET-MAD (160 atoms): 368 s on 16 vCPUs (AMD EPYC).", "r²SCAN+rVV10 single point on a slab in our DFT code, with a search for lower electronic states, 2 runs (152 to 160 atoms): 179 to 306 s each on 16 vCPUs (AMD EPYC, Intel Xeon).", "optB88-vdW single point on a slab in our DFT code, with a search for lower electronic states, 2 runs (152 to 160 atoms): 48 to 99 s each on 16 vCPUs (AMD EPYC).", "RPBE single point on a slab in our DFT code, with a search for lower electronic states, 2 runs (152 to 160 atoms): 46 to 53 s each on 16 vCPUs (AMD EPYC).", "rev-vdW-DF2 force constants of an adsorbate by finite differences in our DFT code, 2 runs (160 atoms): 768 to 874 s each on 16 vCPUs (Intel Xeon)."]}